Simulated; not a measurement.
{"formula": "Au8Sn2Ge", "space_group": "C2/m", "property": "Mössbauer parameters", "of": {"nucleus": "119Sn"}, "method": {"name": "r²SCAN", "program": "dft", "known_error": "In our tests its isomer shifts missed 27 measured ones by 0.12 mm/s on average, and its splittings were typically a quarter off, and too large for tin(II)."}, "notes": ["The parameters are for atoms at rest. Velocities are for the γ ray of 23.87 keV. The splitting has the sign of eQVzz, for the excited level's tabulated quadrupole moment Q of −132 mb (Stone, IAEA, INDC(NDS)-0833, 2021).", "The isomer shift is against CaSnO₃ or SnO₂, from the density at the nucleus by a straight line that is fitted to the measured shifts of 27 sites. How well it ranks similar crystals hasn't been tested.", "Spin–orbit coupling is left out, which can move the gradients at and beside Au and Sn. In our tests it moved some heavy elements' by next to nothing, and Bi's in Bi₂Se₃ by over half."], "caution": "The crystal's structure or ground state is in some doubt; see the notes after the results.", "values": {"sites": {"Sn": {"isomer_shift_mm_per_s": 2.27, "quadrupole_splitting_mm_per_s": 0.29, "Vzz_1e21_V_per_m2": -3.5, "asymmetry": 0.12, "Vzz_axis": "at 87° to its shortest bond (to Au)"}}}, "structure": {"cell": {"a": 20.042, "b": 5.514, "c": 4.151, "beta": 99.67}, "sites": [["Au", "4i", 0.0803, 0, 0.5714], ["Au", "4i", 0.4541, 0, 0.2222], ["Au", "8j", 0.1558, 0.247, 0.149], ["Sn", "4i", 0.2811, 0, 0.2989], ["Ge", "2a", 0, 0, 0]], "relaxed_in": "r²SCAN", "starting_structure": "a calculated one from the Alexandria database"}, "ground_state": {"method": "r²SCAN", "program": "dft", "energy_above_hull_meV_per_atom": 102, "magnetic_order": "none"}, "notes_on_the_results": {"notes": ["By Löwdin's projections, Sn's valence shell holds 1.68 s and 2.68 p electrons, of which the p orbital along the axis of Vzz holds 0.95 electrons, and the two across it 0.86 each on average. These counts move charge from anions to cations, so they compare only between sites with like neighbours, and to about 0.03 electron. In our tests an imbalance of under 0.2 electron followed the gradient poorly. In a few test crystals an s electron was worth about +3.6 mm/s of shift, and a p electron −0.4.", "The remaining notes are on the crystal's structure and ground state.", "The crystal's relaxation moved far from the starting structure."]}, "run_times": {"this_property": ["r²SCAN single point with electric field gradients, 2 runs (11 atoms): 16 s (405 k-points) and 37 s (972 k-points) on 16 vCPUs (Intel Xeon).", "r²SCAN single point (11 atoms, 405 k-points): 22 s on 16 vCPUs (Intel Xeon).", "Together these used 20 vCPU-minutes."]}}